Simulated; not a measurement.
{"formula": "MgNbRuIr", "space_group": "F-43m", "property": "plasma frequency and Fermi velocity", "method": {"name": "r²SCAN", "program": "The DFT code and BoltzTraP2 26.3.1", "known_error": "In our tests on 28 metals, its plasma frequencies missed the measured ones by 13% in the median and were mostly too high, most of all in the magnets Fe and FeSn, at 1.7 and 2.6 times the measured."}, "notes": ["BoltzTraP2 interpolated the bands from 12803 irreducible k-points. The sums over the Fermi surface are at 300 K, without spin–orbit coupling. The plasma frequency is Drude's, unscreened. All electrons are taken to have one mean free path λ, which isn't calculated. Correlations that make electrons heavier are left out."], "caution": "Some of these results are doubtful; see the notes after them.", "structure": {"cell": {"a": 6.244}, "sites": [["Mg", "4a", 0, 0, 0], ["Nb", "4b", 0.5, 0.5, 0.5], ["Ru", "4c", 0.25, 0.25, 0.25], ["Ir", "4d", 0.75, 0.75, 0.75]], "relaxed_in": "r²SCAN", "starting_structure": "a calculated one from the Open Quantum Materials Database"}, "values": {"plasma_frequency_eV": 1.12, "rms_fermi_velocity_1e5_m_per_s": 5.78, "resistivity_times_mean_free_path_1e-16_ohm_m2": 246}, "ground_state": {"method": "r²SCAN", "program": "dft", "energy_above_hull_meV_per_atom": 0, "magnetic_order": "none"}, "notes_on_the_results": {"notes": ["On their own k-mesh, these sums have 0.022 states per eV and atom at the Fermi level.", "In this method it has few carriers, whose number rests on a slight overlap of the bands, so these figures are only rough.", "The remaining notes are on the crystal's structure and ground state.", "Spin–orbit coupling takes the ground state's density of states at the Fermi level from 0.03 to 0.00 per eV per atom."]}, "run_times": {"this_property": ["r²SCAN single point with band energies, 10 runs (4 atoms, 9×9×9 k-mesh): from 7 s (bands at 56 k-points) to 17 s (bands at 320 k-points) on 4 vCPUs (AMD EPYC), summing to 2.2 min.", "r²SCAN single point with band energies, 8 runs (4 atoms, 9×9×9 k-mesh): from 12 s (bands at 1,771 k-points) to 19 s (bands at 2,561 k-points) on 16 vCPUs (AMD EPYC), summing to 2.1 min.", "BoltzTraP2, band interpolation and Boltzmann transport, 5 runs (4 atoms, 5 bands): from 6 s (56 irreducible k-points) to 58 s (1,771 irreducible k-points) on 4 vCPUs (AMD EPYC), summing to 94 s.", "BoltzTraP2, band interpolation and Boltzmann transport, 2 runs (4 atoms, 5 bands): 5.8 min (4,735 irreducible k-points) and 40 min (12,803 irreducible k-points) on 32 vCPUs.", "Together these used 25 vCPU-hours."]}}